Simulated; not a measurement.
{"formula": "La3Cu3Sb4", "space_group": "I-43d", "property": "point defect", "of": {"defect": "Sn on Sb's site"}, "method": {"name": "r²SCAN supercell at one k-point, searched from several starting structures in PBEsol, corrected for its size, and set against HSE06's band edges", "program": "VASP 6.6.1, with our DFT code for the band edges and the permittivity, and pydefect 0.10.1 for the correction", "known_error": "Twenty-four acceptors' levels were 0.26 eV from measured ones on average, and mostly too deep; formation energies were 0.5 eV off for Schottky and Frenkel pairs, nearly all in halides, and a like calculation of neutral oxygen vacancies was 0.8 eV off."}, "notes": ["Charges from +1 to −1 were calculated, in a supercell of 60 atoms whose images lie 9.9 Å apart. There, at one mean-value k-point, away from Γ, VASP relaxed eight defect structures with PBEsol, and then, with r²SCAN, the best at each charge that the defect held. A relaxation stops, often at its first step in the second functional, once it is predicted to gain under 4 meV more in the first or 8 meV in the second, and that gain is counted. One that runs out of steps may have up to 50 meV left. The size correction (after Kumagai and Oba) uses a static permittivity of 25, from our DFT code's perturbation theory with r²SCAN. That functional gives this crystal a direct gap of only 0.43 eV, so the permittivity is a rough one, from a coarse k-mesh that avoids the points of high symmetry.", "Only the nearest neighbours are listed, so longer bonds may be left out."], "caution": "Some of these results are doubtful; see the notes after them.", "structure": {"cell": {"a": 9.888}, "sites": [["La", "12a", 0.375, 0, 0.25], ["Cu", "12b", 0.875, 0, 0.25], ["Sb", "16c", 0.0779, 0.0779, 0.0779]], "relaxed_in": "r²SCAN", "starting_structure": "a calculated one from the Materials Project"}, "values": {"host_band_gap_eV": 0.54, "stable_charges": [0, -1], "transition_levels": [{"charges": "0/-1", "above_valence_band_eV": 0.02, "below_conduction_band_eV": 0.51, "kind": "shallow acceptor"}], "formation_energy_with_fermi_level_at_valence_band_top_eV": {"0": 1.01, "-1": 1.03}, "formation_energy_with_fermi_level_in_mid_gap_eV": 0.76, "growth_for_these_energies": {"favours_the_defect": "most", "chemical_potentials_from_elements_at_0_K_eV": {"Sn": 0.0, "Sb": -0.32}, "in_equilibrium_with": ["elemental Cu", "elemental Sn", "solid LaSb from the Materials Project"]}}, "ground_state": {"method": "r²SCAN", "program": "our DFT code", "energy_above_hull_meV_per_atom": 0, "magnetic_order": "none"}, "notes_on_the_results": {"notes": ["Aligned by the mean electrostatic potential, HSE06's valence-band top lies 0.15 eV below r²SCAN's, and its conduction-band bottom 0.02 eV below r²SCAN's, whose gap is 0.41 eV with the supercell's settings. These values leave out spin–orbit coupling, which narrows the ground state's gap by 0.10 eV. Unless it is said below, a deep level stays put while those edges move, so its depth changes by that edge's shift.", "The level (0/−1) is shallow: no deeper state of its hole was found by a search that began in PBEsol, and a hydrogen-like model with a calculated band mass of 1 free-electron masses binds it by roughly 0.022 eV.", "At a charge of −1, it has 3 Cu at 2.74 Å and 6 La at 3.35 to 3.44 Å, where Sb had 3 Cu at 2.74 Å and 6 La at 3.36 to 3.48 Å.", "Much of the conduction-band bottom lies on La, whose 4f levels r²SCAN misplaces, so the defect's levels are less sure than usual.", "The remaining notes are on the crystal's structure and ground state.", "The ground state's band edges weren't searched for again with spin–orbit coupling, so its gap with that may be too wide.", "In r²SCAN, a gap as narrow as this crystal's is often half the real one, or less."]}, "run_times": {"this_property": ["Our DFT code, r²SCAN single point (20 atoms, 3×3×3 k-mesh): 12 s on 4 vCPUs (Intel Xeon 6975P-C).", "Our DFT code, HSE06 single point with band energies (20 atoms, 32 k-points, bands at 1 k-point): 5.2 min on 16 vCPUs (Intel Xeon).", "Our DFT code, r²SCAN single point with band energies (20 atoms, 4×4×4 k-mesh, bands at 4 k-points): 39 s on 4 vCPUs (Intel Xeon).", "Our DFT code, r²SCAN DFPT permittivity and Born charges with their ground state (20 atoms, 3×3×3 k-mesh): 15 min on 16 vCPUs (Intel Xeon).", "Our DFT code, r²SCAN DFPT Γ-point phonons with their ground state (20 atoms, 3×3×3 k-mesh): 24 min on 16 vCPUs (AMD EPYC).", "pydefect, finite-size charge corrections, 9 runs: 2 to 3 s each on 4 vCPUs (AMD EPYC), summing to 20 s.", "Its runs, timed or not, include those on the perfect crystal, and any on an element, but not those behind its hull of competing phases."]}}